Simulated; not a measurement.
{"formula": "K2S2O7", "space_group": "C2/c", "property": "phonon spectrum", "method": {"name": "harmonic phonons by finite displacements in r²SCAN", "program": "The DFT code for the forces and phonopy 4.13 for the interpolation, with our own scripts for the force constants and sums", "known_error": "In our tests of r²SCAN on insulators without moments, the highest optical frequency at Γ, without any longitudinal shift, was typically 1.3% from the measured one (91 crystals) and the entropy at 298 K 1.2% (62), with nine in ten within about 6 and 4%, but one soft polar mode was 30% too low."}, "notes": ["The force constants are from frozen waves at 6 distinct wavevectors, on a superlattice that is at least 14 Å across.", "The LO–TO splitting is from Born charges and ε∞ found by perturbation theory with r²SCAN.", "The optical frequencies at Γ are without the shift of the longitudinal modes.", "The sums over the modes are given whether or not the crystal survives to each temperature, and leave out anharmonicity and thermal expansion.", "An instability between the calculated wavevectors could be missed, as could a weak one to a uniform strain.", "The Debye temperature is that of a Debye spectrum with the same mean frequency, and can lie far from the usual one, which rests on the sound waves.", "Wavevectors q are in the reciprocal axes of the conventional cell.", "The remaining notes are on the crystal's structure and ground state.", "The gap in r²SCAN is typically 20 to 30% too narrow, by our tests."], "caution": "Some of these results are doubtful; see the notes after them.", "values": {"has_imaginary_modes": false, "highest_frequency_cm-1": 1344, "optical_frequencies_at_gamma_cm-1": [39, 63, 66, 67, 76, 83, 87, 91, 93, 93, 97, 116, 117, 123, 124, 124, 135, 140, 145, 160, 161, 163, 171, 176, 178, 198, 206, 313, 315, 319, 321, 326, 331, 448, 455, 508, 513, 545, 550, 550, 551, 554, 573, 578, 588, 642, 644, 724, 727, 727, 736, 1042, 1043, 1095, 1099, 1232, 1243, 1244, 1258, 1280, 1287, 1290, 1290], "highest_longitudinal_frequency_at_gamma_cm-1": 1344, "frequencies_at_zone_boundary_cm-1": {"q = (1, 0, 0)": [30, 32, 37, 43, 53, 73, 77, 84, 89, 92, 94, 95, 100, 100, 106, 114, 115, 124, 138, 142, 149, 152, 158, 163, 165, 165, 168, 175, 200, 202, 309, 314, 322, 323, 326, 328, 452, 452, 510, 513, 545, 547, 551, 552, 554, 574, 588, 605, 644, 644, 724, 734, 735, 778, 1044, 1051, 1096, 1099, 1235, 1242, 1242, 1262, 1274, 1286, 1297, 1314], "q = (0, 0, 1/2)": [42, 42, 49, 49, 58, 58, 78, 78, 83, 83, 99, 99, 109, 109, 113, 113, 120, 120, 130, 130, 141, 141, 162, 162, 168, 168, 177, 177, 202, 202, 315, 315, 320, 320, 328, 328, 451, 451, 510, 510, 550, 550, 551, 551, 569, 569, 590, 590, 643, 643, 730, 730, 736, 736, 1044, 1044, 1097, 1097, 1236, 1236, 1273, 1273, 1289, 1289, 1293, 1293], "q = (1/2, 1/2, 0)": [44, 47, 48, 64, 75, 78, 79, 84, 87, 88, 93, 96, 101, 101, 111, 112, 121, 124, 128, 130, 150, 152, 159, 161, 164, 168, 170, 170, 199, 209, 312, 314, 319, 321, 326, 328, 450, 454, 510, 512, 548, 548, 551, 554, 568, 571, 580, 586, 643, 644, 727, 728, 737, 747, 1044, 1044, 1097, 1099, 1235, 1238, 1248, 1253, 1278, 1284, 1302, 1335], "q = (1, 0, 1/2)": [45, 45, 61, 61, 68, 68, 79, 79, 85, 85, 100, 100, 103, 103, 112, 112, 118, 118, 134, 134, 150, 150, 155, 155, 162, 162, 173, 173, 200, 200, 312, 312, 321, 321, 327, 327, 452, 452, 512, 512, 547, 547, 551, 551, 573, 573, 585, 585, 645, 645, 723, 723, 753, 753, 1046, 1046, 1097, 1097, 1232, 1232, 1259, 1259, 1289, 1289, 1303, 1303], "q = (1/2, 1/2, 1/2)": [48, 59, 64, 65, 76, 80, 81, 82, 89, 89, 96, 99, 105, 108, 113, 114, 117, 120, 132, 135, 142, 145, 155, 158, 162, 163, 169, 171, 202, 206, 312, 315, 319, 321, 326, 329, 451, 452, 510, 511, 545, 548, 550, 551, 554, 582, 584, 588, 642, 645, 720, 727, 736, 751, 1043, 1045, 1097, 1097, 1232, 1236, 1253, 1257, 1274, 1294, 1296, 1333]}, "dispersion_cm-1": {"(ζ, 0, 0)": {"ζ = 0": [0, 0, 0, 39, 66, 67, 67, 76, 83, 87, 91, 93, 97, 98, 116, 117, 123, 124, 135, 140, 145, 148, 161, 163, 165, 171, 178, 182, 198, 206, 313, 315, 319, 321, 325, 332, 448, 455, 508, 513, 550, 550, 550, 555, 573, 576, 588, 602, 642, 644, 727, 727, 736, 778, 1043, 1051, 1095, 1099, 1232, 1244, 1256, 1258, 1280, 1287, 1290, 1305], "ζ = 1/2*": [18, 25, 42, 55, 58, 58, 65, 81, 87, 89, 91, 94, 98, 99, 110, 110, 119, 124, 137, 146, 147, 153, 155, 163, 166, 167, 172, 179, 200, 203, 312, 314, 320, 321, 327, 330, 450, 454, 509, 513, 548, 549, 552, 553, 560, 575, 588, 603, 643, 644, 724, 732, 736, 778, 1043, 1051, 1096, 1099, 1235, 1239, 1251, 1262, 1275, 1287, 1295, 1310], "ζ = 1": [30, 32, 37, 43, 53, 73, 77, 84, 89, 92, 94, 95, 100, 100, 106, 114, 115, 124, 138, 142, 149, 152, 158, 163, 165, 165, 168, 175, 200, 202, 309, 314, 322, 323, 326, 328, 452, 452, 510, 513, 545, 547, 551, 552, 554, 574, 588, 605, 644, 644, 724, 734, 735, 778, 1044, 1051, 1096, 1099, 1235, 1242, 1242, 1262, 1274, 1286, 1297, 1314]}, "(0, ζ, 0)": {"ζ = 0": [0, 0, 0, 39, 63, 67, 69, 76, 83, 87, 91, 93, 97, 101, 116, 117, 123, 124, 125, 135, 140, 147, 160, 163, 171, 176, 178, 195, 198, 210, 313, 315, 319, 321, 325, 331, 448, 455, 508, 517, 545, 550, 550, 551, 555, 573, 578, 588, 643, 644, 724, 727, 736, 736, 1042, 1043, 1099, 1099, 1232, 1243, 1245, 1258, 1280, 1287, 1290, 1344], "ζ = 1/2*": [35, 46, 51, 70, 74, 74, 76, 85, 86, 91, 93, 95, 102, 103, 111, 112, 123, 124, 127, 129, 147, 152, 158, 162, 162, 168, 170, 173, 199, 209, 311, 315, 319, 322, 325, 329, 449, 454, 510, 513, 542, 548, 551, 553, 554, 576, 584, 589, 643, 645, 724, 735, 737, 742, 1043, 1045, 1097, 1099, 1234, 1241, 1245, 1254, 1274, 1289, 1301, 1336], "ζ = 1": [30, 32, 37, 43, 53, 73, 77, 84, 89, 92, 94, 95, 100, 100, 106, 114, 115, 124, 138, 142, 149, 152, 158, 163, 165, 165, 168, 175, 200, 202, 309, 314, 322, 323, 326, 328, 452, 452, 510, 513, 545, 547, 551, 552, 554, 574, 588, 605, 644, 644, 724, 734, 735, 778, 1044, 1051, 1096, 1099, 1235, 1242, 1242, 1262, 1274, 1286, 1297, 1314]}, "(0, 0, ζ)": {"ζ = 0": [0, 0, 0, 39, 64, 66, 67, 76, 83, 87, 91, 93, 96, 97, 116, 117, 123, 124, 126, 140, 145, 145, 161, 163, 167, 171, 178, 194, 198, 206, 313, 315, 319, 321, 325, 331, 448, 455, 508, 513, 550, 550, 550, 555, 565, 573, 588, 593, 642, 644, 727, 727, 736, 743, 1043, 1045, 1095, 1099, 1232, 1244, 1258, 1280, 1285, 1287, 1290, 1304], "ζ = 1/4*": [24, 25, 44, 51, 60, 60, 72, 78, 82, 83, 94, 97, 98, 102, 114, 117, 118, 122, 131, 139, 142, 144, 160, 163, 165, 171, 176, 188, 200, 204, 314, 315, 319, 320, 326, 330, 448, 453, 508, 512, 550, 550, 551, 553, 566, 572, 589, 592, 642, 644, 727, 730, 734, 741, 1043, 1045, 1096, 1099, 1233, 1240, 1264, 1281, 1285, 1288, 1290, 1301], "ζ = 1/2": [42, 42, 49, 49, 58, 58, 78, 78, 83, 83, 99, 99, 109, 109, 113, 113, 120, 120, 130, 130, 141, 141, 162, 162, 168, 168, 177, 177, 202, 202, 315, 315, 320, 320, 328, 328, 451, 451, 510, 510, 550, 550, 551, 551, 569, 569, 590, 590, 643, 643, 730, 730, 736, 736, 1044, 1044, 1097, 1097, 1236, 1236, 1273, 1273, 1289, 1289, 1293, 1293]}}, "density_of_states": {"bin_width_cm-1": 100, "percent_of_modes": [19, 25, 2, 9, 3, 15, 3, 6, 0, 0, 6, 0, 10, 2]}, "mean_frequency_cm-1": 463, "mean_frequency_by_element_cm-1": {"K": 122, "S": 665, "O": 502}, "debye_temperature_of_the_mean_frequency_K": 887, "widest_gap_cm-1": 244, "branch_groups": [{"branches": 30, "range_cm-1": [0, 211], "kinetic_energy_percent": {"O": 49, "K": 40, "S": 11}}, {"branches": 6, "range_cm-1": [309, 332], "kinetic_energy_percent": {"O": 88, "S": 12}}, {"branches": 2, "range_cm-1": [448, 456], "kinetic_energy_percent": {"O": 100}}, {"branches": 2, "range_cm-1": [508, 517], "kinetic_energy_percent": {"O": 94}}, {"branches": 8, "range_cm-1": [542, 609], "kinetic_energy_percent": {"O": 73, "S": 27}}, {"branches": 2, "range_cm-1": [642, 645], "kinetic_energy_percent": {"O": 76, "S": 24}}, {"branches": 4, "range_cm-1": [719, 798], "kinetic_energy_percent": {"O": 72, "S": 28}}, {"branches": 2, "range_cm-1": [1042, 1056], "kinetic_energy_percent": {"O": 95}}, {"branches": 2, "range_cm-1": [1095, 1100], "kinetic_energy_percent": {"O": 84, "S": 16}}, {"branches": 8, "range_cm-1": [1230, 1344], "kinetic_energy_percent": {"O": 55, "S": 45}}], "zero_point_energy_meV_per_atom": 86.0, "vibrational_free_energy_meV_per_atom": {"50 K": 86, "100 K": 83, "200 K": 70, "298 K": 50, "600 K": -42, "1000 K": -217}, "vibrational_entropy_J_per_K_mol_atoms": {"50 K": 2.9, "100 K": 8.0, "200 K": 16.2, "298 K": 22.3, "600 K": 35.9, "1000 K": 47.4}, "isochoric_heat_capacity_J_per_K_mol_atoms": {"50 K": 5.2, "100 K": 9.5, "200 K": 14.0, "298 K": 17.0, "600 K": 21.5, "1000 K": 23.5}, "isochoric_specific_heat_at_298_K_J_per_g_K": 0.734, "mean_on_site_force_constant_N_per_m": {"K": 39, "S": 1249, "O": 380}, "rms_displacement_along_one_axis_at_298_K_Å": null, "rms_displacement_along_one_axis_at_0_K_Å": {"K": 0.065, "S": 0.05, "O": 0.071}, "rms_displacement_by_axis_at_298_K_Å": null}, "measured": ["Measured: standard entropy 255 J/(mol K) (298 K).", "Measured: standard entropy 255 J/(mol K), or 23.2 J/(K·mol of atoms) (298 K)."], "structure": {"cell": {"a": 12.313, "b": 7.302, "c": 7.287, "beta": 93.51}, "sites": [["K", "8f", 0.1469, 0.1479, 0.3567], ["S", "8f", 0.1026, 0.3188, 0.8608], ["O", "4e", 0, 0.5757, 0.25], ["O", "8f", 0.0568, 0.2108, 0.0045], ["O", "8f", 0.1525, 0.2056, 0.725], ["O", "8f", 0.1681, 0.473, 0.9238]], "relaxed_in": "r²SCAN", "starting_structure": "a calculated one from the Materials Project"}, "ground_state": {"method": "r²SCAN", "program": "dft", "energy_above_hull_meV_per_atom": 0, "magnetic_order": "none"}, "notes_on_the_results": {"notes": ["The zone's boundary is listed only where a wave doubles the cell. The softest mode there has 46% of its kinetic energy on K, 43% on O and 12% on S.", "In the interpolation, a few waves near zero frequency give 11% of the atoms' mass-weighted mean square displacement when warm. So the displacements at 298 K are unsettled and may be far off, and those at 0 K and the sums at 50 to 200 K are less sure than the rest.", "The dispersion's lines are in the reciprocal axes of the conventional cell, and run from Γ up to the wave that doubles the primitive cell. A point with * is interpolated, which is least sure for the lowest branches, and can make a real mode imaginary. At ζ = 0 the longitudinal modes have their shift for that direction. Here the interpolation may well make the lowest modes too soft."]}, "run_times": {"this_property": ["r²SCAN single point (22 atoms, 48 k-points): 20 s on 4 vCPUs (AMD EPYC).", "r²SCAN single point, 151 runs: from 8 s (22 atoms, 48 k-points) to 29 s (44 atoms, 24 k-points) on 16 vCPUs (AMD EPYC), summing to 43 min.", "r²SCAN DFPT permittivity and Born charges with their ground state (22 atoms, 36 k-points, further k-points of its own for the field's response): 15 s on 16 vCPUs (AMD EPYC).", "phonopy, phonon spectrum and thermal properties from given force constants (22 atoms): 6 s on 4 vCPUs (AMD EPYC).", "phonopy, phonon density of states from given force constants (22 atoms): 4 s on 4 vCPUs (AMD EPYC).", "phonopy, phonon dispersion from given force constants (22 atoms): 2 s on 4 vCPUs (AMD EPYC).", "Together these used 12 vCPU-hours."]}}